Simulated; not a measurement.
{"property": "binding energies and charge levels of a defect pair", "host": "monoclinic HfO₂", "formula": "HfO2", "space_group": "P2_1/c", "defect": "S on a site of O next to an interstitial O", "symbol": "S_O–O_i", "method": "The defects' values and the gaps are calculated by DFT, and not measured. The main ones are the hybrid HSE06's, with PBE0's and r²SCAN's beside them where those were obtained. The program is the DFT code, a plane-wave PAW code, at 420 eV, with one mean-value k-point in each supercell. In every functional the cell is held at r²SCAN's lattice, and the host's sites and the distances between them are r²SCAN's. At each charge r²SCAN relaxed many starts in the small cell (sites, bonds made or broken, spins and random moves), and the best of those in the main cell. HSE06 then relaxed the best few at the charges that might be stable, with further starts where a carrier might settle on one atom. PBE0, whose gap is wider, relaxed HSE06's lowest states again. Charged cells have Kumagai and Oba's correction (Phys. Rev. B 89, 195205), by our own code, with the static permittivity. Band edges are the perfect crystal's in the same functional, a hybrid's from a coarse mesh plus r²SCAN's change to a fine one, and they aren't shifted to the measured gap. As a check of the size, r²SCAN's lowest structures were relaxed again in the large cell. There is no spin–orbit coupling, dispersion term or vibrational energy. Each run's spin is collinear and fixed. Open shells with no net spin were tried only on dangling bonds in a covalent crystal, or where some moments had turned over by themselves. Holes on separate anions were mostly tried only with parallel spins, so their net spin is undecided.", "known_error": "Against 60 measured levels of pairs, most of them in Si and none a deep one in an oxide, this method's HSE06 missed by 0.09 eV on average and by at most 0.42, so close levels or spins may be in the wrong order, and 14 of the 60 came out metastable or at or beyond a band's edge. Against 18 measured binding energies HSE06 missed by 0.21 eV on average and by at most 0.74, nearly always binding too strongly. Other functionals' values weren't checked against measurements. Levels in wide-gap oxides and nitrides are probably less sure, since they move with the share of exact exchange. The large cell moved about 95% of r²SCAN's levels and bindings by 0.09 eV or less, though it tends to move a layered host's further. Searching 61 defects again, with three times the random moves, found a lower state in HSE06 for 5 of them, by 0.2 to 0.5 eV, and at 7 of 183 stable charges.", "definitions": "The two parts are nearest neighbours of their kinds of site, and an interstitial lies beside its partner or on an atom beside it. A binding energy is the separate parts' energy less the pair's, so it's positive where they attract. At a fixed charge the parts share it in the cheapest way that their counted states allow, which may leave a hole (h⁺) or an electron (e⁻) to the crystal. At a given Fermi level each has its own stable charge, and electrons come and go at that level. A neutral defect is the lowest of its neutral state and its charged ones with their carriers given to the crystal, at the band's edge or self-trapped. Each charge has the lowest sites, shape and spin that were found for it, so a level may join states on unlike sites. Levels are thermodynamic. Stable charges, structures and unlabelled values are HSE06's. A level at or just beyond an edge is of a localised state, and may lie inside the real gap, above all where HSE06's is too narrow. Another functional's values are for the same charges, from its own valence band, and may lie outside its own gap. They're left out where no such state was obtained in it, or its lowest isn't counted. A state isn't counted if a carrier has over 30% of its weight spread on the far half of the atoms, so shallow, hydrogen-like levels are missing, and such a donor or acceptor shows as charged across the gap. Nor is one in which the host breaks down at an extreme charge, by joining its anions with more holes than the parts bring or by further atoms leaving their sites, though most that have a milder charge's shape do count, as do most pairs with v_O at +2. Such states weren't searched in full. A state's energy is its cell's less the perfect cell's, with its electrons exchanged at the valence band's top and no reservoir for its atoms. Its nearest atoms are in Å from its middle. An atom's moment is the spin in its share of the cell, which can be a neighbour's dangling bond's. A small v is a vacancy.", "notes_with_values_in_HSE06_unless_they_name_another_method": ["Some of these results are doubtful; see the notes after them."], "band_gap_eV": {"HSE06": 5.69, "PBE0": 6.45, "r2SCAN": 4.59}, "binding_energies": {"at_fixed_charge": [{"reaction": "S_O(+6) + O_i(0) → S_O–O_i(+6)", "doubt": "Undecided, since in HSE06 it would move by -1.4 eV with the rearranged states that aren't counted.", "binding_eV": {"HSE06": 3.33, "PBE0": 3.35, "r2SCAN": 3.35, "r2SCAN_in_the_large_cell": 3.28}}, {"reaction": "S_O(+4) + O_i(0) → S_O–O_i(+4)", "binding_eV": {"HSE06": 3.62, "PBE0": 3.63, "r2SCAN": 3.6, "r2SCAN_in_the_large_cell": 3.57}}, {"reaction": "S_O(+2) + O_i(0) → S_O–O_i(+2)", "binding_eV": {"HSE06": 3.78, "PBE0": 3.77, "r2SCAN": 3.76, "r2SCAN_in_the_large_cell": 3.79}}, {"reaction": "S_O(0) + O_i(0) → S_O–O_i(0)", "binding_eV": {"HSE06": 1.99, "PBE0": 1.99, "r2SCAN": 1.96, "r2SCAN_in_the_large_cell": 1.97}}, {"reaction": "S_O(0) + O_i(-2) → S_O–O_i(-2)", "binding_eV": {"HSE06": 0.57, "PBE0": 0.57, "r2SCAN": 0.5, "r2SCAN_in_the_large_cell": 0.51}}], "by_fermi_level_in_HSE06": [{"fermi_level": "the host's own trapped hole's", "reaction": "S_O(+8) + O_i(+2) + 4 e⁻ → S_O–O_i(+6)", "doubt": "Undecided, since in HSE06 it would move by -0.8 eV with the rearranged states that aren't counted.", "binding_eV": {"HSE06": 1.12}}, {"fermi_level": "mid-gap", "reaction": "S_O(0) + O_i(-2) → S_O–O_i(+2) + 4 e⁻", "binding_eV": {"HSE06": 1.42}}, {"fermi_level": "the conduction band's bottom", "reaction": "S_O(-1) + O_i(-2) → S_O–O_i(-2) + e⁻", "binding_eV": {"HSE06": 0.46}}], "between_neutral_defects_in_HSE06": {"binding_eV": {"HSE06": 1.99}, "with_their_carriers_in_the_crystal": []}}, "stable_charges_in_HSE06": [6, 4, 2, 0, -2], "charge_transition_levels": [{"transition": "(+6/+4)", "above_valence_band_eV": {"HSE06": 0.87, "PBE0": 1.25, "r2SCAN": 0.09, "r2SCAN_in_the_large_cell": 0.09}, "below_conduction_band_in_HSE06_eV": 4.82}, {"transition": "(+4/+2)", "above_valence_band_eV": {"HSE06": 1.39, "PBE0": 1.77, "r2SCAN": 0.59, "r2SCAN_in_the_large_cell": 0.59}, "below_conduction_band_in_HSE06_eV": 4.3}, {"transition": "(+2/0)", "above_valence_band_eV": {"HSE06": 2.92, "PBE0": 3.3, "r2SCAN": 2.13, "r2SCAN_in_the_large_cell": 2.15}, "below_conduction_band_in_HSE06_eV": 2.77}, {"transition": "(0/-2)", "above_valence_band_eV": {"HSE06": 3.19, "PBE0": 3.57, "r2SCAN": 2.38, "r2SCAN_in_the_large_cell": 2.39}, "below_conduction_band_in_HSE06_eV": 2.5}], "levels_of_metastable_charges_between": [{"transition": "(+6/+5)", "above_valence_band_eV": {"HSE06": 1.7, "r2SCAN": 0.86}, "below_conduction_band_in_HSE06_eV": 3.99}, {"transition": "(+5/+4)", "above_valence_band_eV": {"HSE06": 0.05, "r2SCAN": -0.67}, "below_conduction_band_in_HSE06_eV": 5.64}, {"transition": "(+4/+3)", "above_valence_band_eV": {"HSE06": 1.99, "r2SCAN": 1.03}, "below_conduction_band_in_HSE06_eV": 3.69}, {"transition": "(+3/+2)", "above_valence_band_eV": {"HSE06": 0.78, "r2SCAN": 0.16}, "below_conduction_band_in_HSE06_eV": 4.91}, {"transition": "(+2/+1)", "above_valence_band_eV": {"HSE06": 3.51, "r2SCAN": 2.64}, "below_conduction_band_in_HSE06_eV": 2.18}, {"transition": "(+1/0)", "above_valence_band_eV": {"HSE06": 2.33, "r2SCAN": 1.61}, "below_conduction_band_in_HSE06_eV": 3.36}, {"transition": "(0/-1)", "above_valence_band_eV": {"HSE06": 3.73, "r2SCAN": 2.87}, "below_conduction_band_in_HSE06_eV": 1.96}, {"transition": "(-1/-2)", "above_valence_band_eV": {"HSE06": 2.65, "r2SCAN": 1.89}, "below_conduction_band_in_HSE06_eV": 3.03}], "parts_alone": {"S_O": {"stable_charges_in_HSE06": [8, 6, 4, 2, 0, -1], "charge_transition_levels": [{"transition": "(+8/+6)", "above_valence_band_eV": {"HSE06": 0.42, "PBE0": 0.8, "r2SCAN": -0.34, "r2SCAN_in_the_large_cell": -0.28}, "below_conduction_band_in_HSE06_eV": 5.27}, {"transition": "(+6/+4)", "above_valence_band_eV": {"HSE06": 1.02, "PBE0": 1.39, "r2SCAN": 0.22, "r2SCAN_in_the_large_cell": 0.23}, "below_conduction_band_in_HSE06_eV": 4.67}, {"transition": "(+4/+2)", "above_valence_band_eV": {"HSE06": 1.46, "PBE0": 1.84, "r2SCAN": 0.67, "r2SCAN_in_the_large_cell": 0.69}, "below_conduction_band_in_HSE06_eV": 4.22}, {"transition": "(+2/0)", "above_valence_band_eV": {"HSE06": 2.02, "PBE0": 2.41, "r2SCAN": 1.23, "r2SCAN_in_the_large_cell": 1.24}, "below_conduction_band_in_HSE06_eV": 3.66}, {"transition": "(0/-1)", "above_valence_band_eV": {"HSE06": 5.57, "PBE0": 5.98, "r2SCAN": 4.71}, "below_conduction_band_in_HSE06_eV": 0.12}], "levels_of_metastable_charges_between": [{"transition": "(+8/+7)", "above_valence_band_eV": {"HSE06": 1.33, "r2SCAN": 0.43}, "below_conduction_band_in_HSE06_eV": 4.35}, {"transition": "(+6/+5)", "above_valence_band_eV": {"HSE06": 1.72, "r2SCAN": 0.73}, "below_conduction_band_in_HSE06_eV": 3.97}, {"transition": "(+5/+4)", "above_valence_band_eV": {"HSE06": 0.32, "r2SCAN": -0.29}, "below_conduction_band_in_HSE06_eV": 5.37}, {"transition": "(+4/+3)", "above_valence_band_eV": {"HSE06": 2.04, "PBE0": 2.42, "r2SCAN": 1.09, "r2SCAN_in_the_large_cell": 1.15}, "below_conduction_band_in_HSE06_eV": 3.64}, {"transition": "(+3/+2)", "above_valence_band_eV": {"HSE06": 0.88, "PBE0": 1.25, "r2SCAN": 0.25, "r2SCAN_in_the_large_cell": 0.24}, "below_conduction_band_in_HSE06_eV": 4.8}, {"transition": "(+2/+1)", "above_valence_band_eV": {"HSE06": 2.51, "PBE0": 2.9, "r2SCAN": 1.58, "r2SCAN_in_the_large_cell": 1.61}, "below_conduction_band_in_HSE06_eV": 3.18}, {"transition": "(+1/0)", "above_valence_band_eV": {"HSE06": 1.54, "PBE0": 1.92, "r2SCAN": 0.88, "r2SCAN_in_the_large_cell": 0.87}, "below_conduction_band_in_HSE06_eV": 4.15}]}, "O_i": {"stable_charges_in_HSE06": [2, 1, 0, -2], "charge_transition_levels": [{"transition": "(+2/+1)", "above_valence_band_eV": {"HSE06": 0.89, "PBE0": 1.28, "r2SCAN": -0.01, "r2SCAN_in_the_large_cell": -0.01}, "below_conduction_band_in_HSE06_eV": 4.79}, {"transition": "(+1/0)", "above_valence_band_eV": {"HSE06": 0.91, "PBE0": 1.28, "r2SCAN": 0.31, "r2SCAN_in_the_large_cell": 0.32}, "below_conduction_band_in_HSE06_eV": 4.78}, {"transition": "(0/-2)", "above_valence_band_eV": {"HSE06": 2.48, "PBE0": 2.87, "r2SCAN": 1.65, "r2SCAN_in_the_large_cell": 1.66}, "below_conduction_band_in_HSE06_eV": 3.2}], "levels_of_metastable_charges_between": [{"transition": "(0/-1)", "above_valence_band_eV": {"HSE06": 2.88, "PBE0": 3.26, "r2SCAN": 1.93, "r2SCAN_in_the_large_cell": 1.95}, "below_conduction_band_in_HSE06_eV": 2.81}, {"transition": "(-1/-2)", "above_valence_band_eV": {"HSE06": 2.09, "PBE0": 2.47, "r2SCAN": 1.38, "r2SCAN_in_the_large_cell": 1.37}, "below_conduction_band_in_HSE06_eV": 3.6}]}}, "states": [{"method": "HSE06", "charge": 6, "stable_for_fermi_levels_eV": [0.0, 0.87], "net_spin_μB": 0, "structure": "One S lies between the sites, with 4 O at 1.46 to 1.48 Å and 4 Hf at 2.80 to 2.95 Å. Of the host's other atoms, these have drawn apart: Hf–O from 2.14 to 2.82 Å, Hf–O from 2.14 to 2.82 Å and O–Hf from 2.16 to 2.95 Å.", "energy_eV": {"HSE06": -907.832}, "of_which_Kumagai_Oba_correction_eV": 3.999, "nearest_atoms": ["S 0.00 0.00 0.00", "O 0.21 -1.14 -0.88", "O 0.52 -0.08 1.36", "O 0.72 1.10 -0.67", "O -1.43 0.33 0.17", "O -0.33 -2.51 1.20", "Hf -1.60 -1.13 2.00", "Hf 2.40 -0.46 -1.42", "Hf -1.07 2.42 -1.01", "O -1.54 0.79 -2.29", "O -0.18 2.69 1.02", "Hf 1.69 2.00 1.36"], "next_state_found": {"method": "HSE06", "higher_by_eV": {"HSE06": 0.23}, "net_spin_μB": 0, "structure": "One S lies between the sites, with 5 O at 1.54 to 1.65 Å and 5 Hf at 2.66 to 3.13 Å. Of the host's other atoms, these have drawn apart: O–Hf from 2.16 to 3.10 Å."}}, {"method": "HSE06", "charge": 5, "stable_for_fermi_levels_eV": null, "net_spin_μB": 1, "structure": "One S lies between the sites, with 5 O at 1.59 to 1.70 Å and 5 Hf at 2.61 to 3.16 Å. Of the host's other atoms, these have drawn apart: O–Hf from 2.16 to 3.20 Å. Its largest moments, in μB, are 0.38 on S, 0.14 on O, 0.14 on O and 0.12 on O.", "energy_eV": {"HSE06": -906.136}, "of_which_Kumagai_Oba_correction_eV": 2.833}, {"method": "HSE06", "charge": 4, "stable_for_fermi_levels_eV": [0.87, 1.39], "net_spin_μB": 0, "structure": "One S lies between the sites, with 3 O at 1.53 to 1.58 Å and 3 Hf at 2.72 to 2.85 Å.", "energy_eV": {"HSE06": -906.088}, "of_which_Kumagai_Oba_correction_eV": 1.983, "nearest_atoms": ["S 0.00 0.00 0.00", "O -1.03 -1.13 -0.08", "O -0.72 1.12 0.77", "O 0.85 -0.64 1.16", "O 1.69 -1.07 -1.08", "Hf 1.02 0.57 -2.45", "O -0.14 2.14 -1.70", "O 2.15 1.58 -0.77", "O -0.71 -0.54 -2.65", "Hf 0.71 -2.70 0.10", "Hf -2.74 0.18 0.77", "O 1.51 1.73 1.84", "O -1.64 -0.49 2.46", "Hf 0.66 2.92 0.14"], "next_state_found": {"method": "HSE06", "higher_by_eV": {"HSE06": 0.2}, "net_spin_μB": 0, "structure": "One S lies between the sites, with 3 O at 1.53 to 1.54 Å and 4 Hf at 2.72 to 2.99 Å."}}, {"method": "HSE06", "charge": 3, "stable_for_fermi_levels_eV": null, "net_spin_μB": 1, "structure": "One S lies between the sites, with 3 O at 1.61 to 1.77 Å and 4 Hf at 2.47 to 3.15 Å. Its largest moments, in μB, are 0.42 on S, 0.17 on O and 0.13 on O.", "energy_eV": {"HSE06": -904.095}, "of_which_Kumagai_Oba_correction_eV": 1.225}, {"method": "HSE06", "charge": 2, "stable_for_fermi_levels_eV": [1.39, 2.92], "net_spin_μB": 0, "structure": "One S lies between the sites, with 2 O at 1.64 to 1.67 Å and 4 Hf at 2.44 to 3.04 Å.", "energy_eV": {"HSE06": -903.316}, "of_which_Kumagai_Oba_correction_eV": 0.634, "nearest_atoms": ["S 0.00 0.00 0.00", "O 0.30 1.49 -0.61", "O -0.07 -0.84 -1.44", "O -0.01 0.88 2.04", "O -0.53 -1.92 1.06", "Hf 1.98 0.05 -1.42", "Hf -1.77 -0.29 1.78", "O -2.41 1.22 0.34", "O 2.44 -1.42 0.04"]}, {"method": "HSE06", "charge": 1, "stable_for_fermi_levels_eV": null, "net_spin_μB": 1, "structure": "One S lies between the sites, with 2 O at 1.67 to 2.17 Å and 4 Hf at 2.41 to 3.03 Å. Its largest moments, in μB, are 0.50 on S, 0.21 on O and 0.18 on O.", "energy_eV": {"HSE06": -899.81}, "of_which_Kumagai_Oba_correction_eV": 0.233}, {"method": "HSE06", "charge": 0, "stable_for_fermi_levels_eV": [2.92, 3.19], "net_spin_μB": 0, "structure": "One S lies between the sites, with 1 O at 1.70 Å and 4 Hf at 2.45 to 2.77 Å.", "energy_eV": {"HSE06": -897.484}, "of_which_Kumagai_Oba_correction_eV": 0, "nearest_atoms": ["S 0.00 0.00 0.00", "O -0.73 1.20 0.95", "Hf -2.36 -0.41 0.52", "O 1.73 -1.40 -1.11", "Hf 0.79 2.40 -0.04", "O -1.25 -2.20 -0.10", "O 1.42 -1.62 1.57", "O 0.07 1.83 -2.02", "Hf 0.27 0.06 2.71", "O 1.79 1.20 1.71", "Hf 1.10 0.13 -2.54", "O 2.37 1.18 -0.96", "O -1.46 -0.98 2.35", "Hf 2.87 -0.34 0.53"], "next_state_found": {"method": "HSE06", "higher_by_eV": {"HSE06": 0.16}, "net_spin_μB": 0, "structure": "One S lies between the sites, with 2 O at 1.73 to 2.20 Å and 4 Hf at 2.38 to 2.93 Å."}}, {"method": "HSE06", "charge": -1, "stable_for_fermi_levels_eV": null, "net_spin_μB": 1, "structure": "One S lies between the sites, with 5 O at 2.14 to 2.70 Å and 4 Hf at 2.42 to 2.80 Å. Its largest moments, in μB, are 0.40 on S and 0.39 on O.", "energy_eV": {"HSE06": -893.755}, "of_which_Kumagai_Oba_correction_eV": -0.055}, {"method": "HSE06", "charge": -2, "stable_for_fermi_levels_eV": [3.19, 5.69], "net_spin_μB": 0, "structure": "One S lies between the sites, with 4 Hf at 2.41 to 2.69 Å and 8 O at 2.60 to 2.94 Å. One O lies between the sites, with 3 Hf at 2.10 to 2.18 Å, 4 O at 2.35 to 2.62 Å and 1 S at 2.70 Å. A 3-fold site of O is empty, 1.10 Å from the S and 1.64 Å from the O. Those two atoms are 2.70 Å apart.", "energy_eV": {"HSE06": -891.103}, "of_which_Kumagai_Oba_correction_eV": 0.044, "nearest_atoms": ["S -0.29 -0.82 0.91", "O 0.20 1.03 -1.00", "Hf -0.57 -0.77 -1.76", "Hf 1.90 1.54 -2.14", "Hf -1.05 1.46 0.74", "Hf 2.01 -1.39 0.41", "O 0.77 0.08 -3.07", "O 1.10 -1.95 -1.42", "O 1.14 3.36 -1.56", "O 0.90 -3.12 0.99", "O -2.30 0.27 -0.86", "O 0.66 2.46 1.15", "O -0.48 0.93 2.92", "Hf -1.47 -0.83 3.33", "O -1.80 2.85 -0.65", "O -2.25 -2.38 2.02", "O -1.79 -2.48 -0.67", "O -2.73 0.24 1.78", "O 2.91 0.18 -0.82", "O 2.50 0.18 1.79"], "next_state_found": {"method": "HSE06", "higher_by_eV": {"HSE06": 0.25}, "net_spin_μB": 0, "structure": "One O lies between the sites, with 3 Hf at 2.05 to 2.21 Å and 5 O at 2.35 to 2.60 Å. One O lies between the sites, with 4 Hf at 2.11 to 2.27 Å and 6 O at 2.35 to 2.69 Å. One S lies on a 3-fold site of O, with 3 Hf at 2.34 to 2.49 Å and 7 O at 2.65 to 3.00 Å. A 3-fold site of O is empty, 1.34 Å from the O, 1.05 Å from the O and 5.20 Å from the S. Of the host's other atoms, these have drawn apart: Hf–O from 2.16 to 3.16 Å."}}, {"method": "HSE06", "charge": -3, "stable_for_fermi_levels_eV": null, "net_spin_μB": 1, "structure": "One S lies between the sites, with 4 Hf at 2.40 to 2.71 Å and 8 O at 2.58 to 2.94 Å. One O lies between the sites, with 3 Hf at 2.09 to 2.18 Å and 5 O at 2.35 to 2.69 Å. A 3-fold site of O is empty, 1.06 Å from the S and 1.69 Å from the O. Those two atoms are 2.72 Å apart. Of the host's other atoms, these have drawn together: Hf–O from 3.73 to 2.89 Å. Its largest moments, in μB, are 0.34 on Hf.", "energy_eV": {"HSE06": -885.258}, "of_which_Kumagai_Oba_correction_eV": 0.289}, {"method": "HSE06", "charge": -4, "stable_for_fermi_levels_eV": null, "net_spin_μB": 0, "structure": "One S lies between the sites, with 4 Hf at 2.39 to 2.73 Å and 8 O at 2.55 to 2.94 Å. One O lies between the sites, with 3 Hf at 2.09 to 2.18 Å and 5 O at 2.35 to 2.67 Å. A 3-fold site of O is empty, 1.03 Å from the S and 1.73 Å from the O. Those two atoms are 2.72 Å apart. Of the host's other atoms, these have drawn together: Hf–O from 3.73 to 2.88 Å.", "energy_eV": {"HSE06": -879.223}, "of_which_Kumagai_Oba_correction_eV": 0.663}, {"method": "HSE06", "charge": -5, "stable_for_fermi_levels_eV": null, "net_spin_μB": 1, "structure": "One O lies between the sites, with 3 Hf at 2.07 to 2.17 Å and 4 O at 2.38 to 2.67 Å. One O lies between the sites, with 4 Hf at 2.03 to 2.52 Å and 4 O at 2.32 to 2.61 Å. One S lies 0.72 Å from a 3-fold site of O, with 4 Hf at 2.41 to 2.98 Å and 8 O at 2.63 to 2.99 Å. A 3-fold site of O is empty, 1.40 Å from the O, 1.22 Å from the O and 3.09 Å from the S. Of the host's other atoms, these have drawn together: Hf–Hf from 3.91 to 3.27 Å. Its largest moments, in μB, are 0.35 on Hf and 0.26 on Hf.", "energy_eV": {"HSE06": -872.692}, "of_which_Kumagai_Oba_correction_eV": 1.258}, {"method": "HSE06", "charge": -6, "stable_for_fermi_levels_eV": null, "net_spin_μB": 0, "structure": "One O lies between the sites, with 3 Hf at 2.08 to 2.13 Å, 5 O at 2.35 to 2.68 Å and 1 S at 2.69 Å. One S lies between the sites, with 4 Hf at 2.43 to 2.72 Å and 8 O at 2.64 to 2.99 Å. A 3-fold site of O is empty, 1.57 Å from the O and 1.18 Å from the S. Those two atoms are 2.69 Å apart. Of the host's other atoms, these have drawn apart: O–Hf from 2.16 to 2.83 Å.", "energy_eV": {"HSE06": -866.626}, "of_which_Kumagai_Oba_correction_eV": 1.89}], "search": {"charges_tried": [-6, -5, -4, -3, -2, -1, 0, 1, 2, 3, 4, 5, 6, 7, 8], "r2SCAN_relaxations_in_the_small_cell": 924, "r2SCAN_relaxations_in_the_main_cell": 89, "HSE06_relaxations": 44}, "host_crystal": {"lattice": "relaxed in r²SCAN", "primitive_cell_Å": ["5.1140 0.0000 -0.0063", "0.0000 5.1815 0.0000", "-0.8642 0.0000 5.2243"], "atoms_Å": ["Hf 0.8923 0.2168 1.5230", "Hf 3.3574 4.9648 3.6950", "Hf 3.7896 2.8075 1.0828", "Hf 0.4602 2.3740 4.1351", "O -0.1845 3.8465 2.7241", "O 4.4343 1.3350 2.4938", "O 4.0022 1.2557 5.1060", "O 0.2476 3.9258 0.1120", "O 1.6318 0.8613 3.4243", "O 2.6180 4.3202 1.7937", "O 2.1859 3.4521 4.4058", "O 2.0639 1.7294 0.8121"], "static_permittivity_in_r2SCAN_xx_yy_zz": [19.8, 18.3, 15.0], "supercells": {"small": {"atoms": 96, "nearest_image_Å": 10.6}, "main": {"atoms": 144, "nearest_image_Å": 12.4, "matrix": [[-1, 2, -1], [1, 2, 1], [2, -1, -1]], "k_point": [0.23, -0.23, -0.208]}, "large": {"atoms": 288, "nearest_image_Å": 15.9}}}, "notes_on_the_results": {"notes_with_values_in_HSE06_unless_they_name_another_method": ["S_O–O_i(+6) is simply an interstitial S, since the O has taken the site back, so its binding is the gain from that exchange.", "S_O–O_i(+6) has a charge correction of 4.0 eV, so its energy is less sure.", "S_O–O_i(+6) fits a point charge poorly, so its correction may be off by 0.2 eV, by a rough estimate.", "S_O–O_i(+4) is simply an interstitial S, since the O has taken the site back, so its binding is the gain from that exchange.", "S_O–O_i(+2) is simply an interstitial S, since the O has taken the site back, so its binding is the gain from that exchange.", "S_O–O_i(0) is simply an interstitial S, since the O has taken the site back, so its binding is the gain from that exchange.", "S_O(+8) moves, in r²SCAN, by -0.21 eV in the large cell, so its energy isn't converged with the size.", "S_O(+8) has a charge correction of 6.5 eV, so its energy is less sure.", "S_O(+8) fits a point charge poorly, so its correction may be off by 0.3 eV, by a rough estimate.", "S_O(+6) has more of the host's atoms off their sites than at 0, so its further carriers may be held by the rearranged host as much as by the defect.", "S_O(+6) has a charge correction of 3.7 eV, so its energy is less sure.", "S_O(+6) fits a point charge poorly, so its correction may be off by 0.2 eV, by a rough estimate.", "S_O(+6) has a state in which atoms of the host have joined or left their sites, which isn't counted, whether the host or a guest holds the further holes. It would lie under the less positive charges for a Fermi level below 1.60 eV. The state that is given lies 1.44 eV above it.", "In HSE06 the host traps a hole by itself, 0.10 eV from the band's edge, so a further one that a defect holds no more than 0.05 eV deeper isn't counted."]}, "run_times": ["search of many r²SCAN relaxations, four at a time, in the small cell, 19 runs (96 to 97 atoms): 2,056 to 4,828 s each on 16 vCPUs (AMD EPYC).", "r²SCAN relaxation, in the main cell, 90 runs: 79 to 804 s each on 8 vCPUs (AMD EPYC, Intel Xeon).", "HSE06 band edges, in the primitive cell (12 atoms): 17 s on 32 vCPUs (AMD EPYC).", "r²SCAN band edges, in the primitive cell, 2 runs (12 atoms): 8 to 42 s each on 32 vCPUs (AMD EPYC).", "HSE06 relaxation, in the main cell, 45 runs: 7 to 28 s each on one H100.", "r²SCAN relaxation, in the large cell: 94 s on 32 vCPUs (AMD EPYC).", "r²SCAN relaxation, in the large cell, 6 runs: 7 to 22 s each on one H100.", "PBE0 relaxation, in the main cell, 7 runs: 7 to 14 s each on one H100.", "PBE0 band edges, in the primitive cell (12 atoms): 15 s on 32 vCPUs (AMD EPYC)."]}